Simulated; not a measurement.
{"step": "MoI2* + H* → MoI* + HI*", "face": "tetragonal MoSi₂(112)", "about": "Part of a network of reactions for the thermal atomic layer deposition of MoSi2 on itself. The slab was cut from the crystal at rev-vdW-DF2's lattice (a = 3.215, c = 7.867 Å), and is 8.3 Å thick, with its lowest 57% of atoms held and Si outermost. In rev-vdW-DF2 it had the lowest surface energy of 19 endings of 9 low-index faces that aren't polar, each in its smallest cell, at chemical potentials midway between those of the film's equilibria with its two neighbouring solids. In rev-vdW-DF2's tests of this slab with Cl, CO and an adatom, a finer k-mesh than the energies' moved an energy of adsorption by up to 0.02 eV (1.8%), a wider cell (where the site was the same) by 0.03 eV (2.3%), and more held layers by 0.09 eV (7.4%), where the percentages are of those energies' mean size. Its outer atoms shift off their symmetric places, in patterns that lie within 0.02 eV a cell of one another. The film is taken to be this form of the crystal, though it may grow in another, or be amorphous.", "method": "Plane-wave PAW DFT in our DFT code. rev-vdW-DF2 made the structures and vibrations, from starts that learned potentials proposed, and r²SCAN+rVV10, optB88-vdW and RPBE are single points on those structures. optB88-vdW is close kin to rev-vdW-DF2, so their agreement shows little, and RPBE has no dispersion, so it binds large fragments too weakly. A star marks what is adsorbed. Each fragment is alone in its cell on a clean face, where a film that grows is crowded and rough. Energies are electronic, with no zero-point energy unless they say so. The slab is Mo24Si60, with its lowest 48 atoms held, in a cell of 1.24 nm² by 25 Å, with a dipole correction. Its k-mesh is 2×2 shifted for structures and 3×3 for energies, which are extrapolated from a Gaussian smearing of 0.2 eV. Each energy had a search for lower electronic states. rev-vdW-DF2's also tested for a magnet, and the other methods have spin only where it found one. Wavenumbers are with the slab held still, so by the reduced mass the stretch of a bond to one of its atoms is too low, by up to about half where that atom is much the lighter. Reactants and products are each at their lowest found, and apart, from runs that aren't among those timed here. Atoms count as bonded within 1.22 times the sum of their covalent radii plus 0.1 Å, and hollows of different stacking aren't told apart.", "search": "The learned potential PET-MAD began 18 scans and 40 guesses with the bonds half made, and refined the lowest, which it also tried at 24 other places. Another learned potential climbed from 32 copies of the lowest tops. DFT tried 3 of the lowest paths, and a lower one may exist. Moves between sites and conformers are taken to be faster than the step. One calculator jumped between all these structures, which is the likely cause of any warning on its trajectory's energy.", "known_errors": ["Against 15 barriers of small molecules on Ru, Rh, Ir and NiAl, derived from measurements (three are those of functionals that match molecular beams, one of them RPBE), the mean absolute error was 0.41 eV (46% of the mean size) in rev-vdW-DF2, 0.50 (55%) in r²SCAN+rVV10, 0.35 (39%) in optB88-vdW and 0.16 (18%) in RPBE. On average rev-vdW-DF2 put the 7 from the gas 0.56 eV (77%) too low, the 5 splittings on the surface 0.29 eV (31%) too low and the 3 recombinations 0.28 eV (22%) too high. In rev-vdW-DF2, 29 differences between them of over 0.2 eV (0.87 on average) were 58% off, and 86% had the right sign. So rev-vdW-DF2 missed our pass mark (0.2 eV and 25%, with differences under 50% off and 85% right in sign). RPBE met it. Trends between faces are barely tested. No measured case had a halogen, a precursor or a large ligand, or was on Mo or a silicide.", "In all 26 whole reactions that were checked against tabulated enthalpies (of metal halides, carbonyls and RuO₄), all four methods put the way from the gaseous precursor to the film too far uphill, by a mean 1.6 to 1.9 eV a molecule (47% to 57% of the mean size). Their spread doesn't show this error, and how it's shared among the steps is unknown.", "A random 162 steps were searched again on PET-MAD alone, about three times as hard and from another seed. In rev-vdW-DF2 its top was over 0.1 eV lower (about 14% of a typical barrier) in 24, and that much higher in 11. Only 10 of the lower ones were converged saddles that lead to the products, and those were at most 0.5 eV lower.", "As a test of the program alone, VASP made r²SCAN+rVV10 single points on the same structures for 1099 steps of smaller fragments without spin. Its barriers differed from our DFT code's by a mean 0.004 eV (0.6% of their mean size), and by at most 0.03."], "outcome": "The top is a saddle that was converged on DFT's forces, with a negative curvature along its mode. DFT relaxations from its two sides gave the structures before and after it. Those could stop at 0.05 eV/Å, so either may be a shelf and no true minimum.", "top_above_the_reactants_eV": {"rev-vdW-DF2": 1.9, "r²SCAN+rVV10": 2.2, "optB88-vdW": 1.87, "RPBE": 1.83, "range": "0.37 eV, 19% of their mean size (0.33 eV without RPBE)"}, "reaction_energy_eV": {"rev-vdW-DF2": 1.93, "r²SCAN+rVV10": 2.2, "optB88-vdW": 1.9, "RPBE": 1.78, "range": "0.42 eV, 22% of their mean size (0.30 eV without RPBE)", "signs": "agree"}, "rates": {"about": "By transition-state theory, at kT/h over the highest in free energy of the top and the two sides, with no tunnelling, diffusion or count of equivalent paths. Where two fragments meet, a constant is per site, and is to be multiplied by both coverages. The adsorbate's atoms vibrate harmonically on a rigid slab, with imaginary modes and those under 50 cm⁻¹ raised to that, which understates the entropy of what is loosely bound.", "°C": [200, 300, 400], "forward": {"rev-vdW-DF2_zero_point_change_to_the_top_eV": -0.07, "rev-vdW-DF2_prefactor_over_the_top_at_300_°C_per_s": "6.4e+12", "log10_rate_constant_per_s": {"rev-vdW-DF2": [-6.7, -3.3, -0.8], "r²SCAN+rVV10": [-9.9, -5.9, -3.1], "optB88-vdW": [-6.4, -3.0, -0.6], "RPBE": [-6.0, -2.7, -0.3], "range": [3.9, 3.2, 2.8], "range_without_RPBE": [3.5, 2.9, 2.5]}}, "backward": {"rev-vdW-DF2_zero_point_change_to_the_top_eV": -0.03, "rev-vdW-DF2_prefactor_over_the_top_at_300_°C_per_s": "8.1e+11", "log10_rate_constant_per_s": {"rev-vdW-DF2": [12.6, 12.5, 12.4], "r²SCAN+rVV10": [12.2, 12.2, 12.1], "optB88-vdW": [12.6, 12.5, 12.4], "RPBE": [11.7, 11.8, 11.8], "range": [0.9, 0.7, 0.6], "range_without_RPBE": [0.4, 0.3, 0.3]}}}, "in_rev-vdW-DF2": {"apart": {"MoI2*": "Mo to 2 Mo and 5 Si; I to 1 Si (×2)", "H*": "H to 1 Si", "MoI*": "Mo to 2 Mo and 5 Si", "HI*": "no bond to the slab"}, "along_the_path": {"before": {"eV_against_the_top_on_the_structures_mesh": -1.75, "parting_Mo1–I3_Å": 2.89, "forming_I3–H4_Å": 4.91, "bonded": "Mo to 2 Mo and 5 Si; I to 1 Si (×2); H to 1 Si"}, "top": {"eV_against_the_top_on_the_structures_mesh": 0.0, "parting_Mo1–I3_Å": 4.85, "forming_I3–H4_Å": 1.71, "bonded": "Mo to 2 Mo and 5 Si"}, "after": {"eV_against_the_top_on_the_structures_mesh": 0.0, "parting_Mo1–I3_Å": 4.88, "forming_I3–H4_Å": 1.66, "bonded": "Mo to 2 Mo and 5 Si"}}, "at_the_top": {"bonds_to_the_slab_Å": {"Mo1–Si(s)": [2.49, 2.5, 2.51, 2.57, 2.57], "Mo1–Mo(s)": [3.21, 3.22]}, "own_bonds_Å": {"Mo1–I2": 2.62, "I3–H4": 1.71}, "bader_charge_e": -0.12, "bader_charges_e": {"Mo1": 0.35, "I2": -0.37, "I3": -0.04, "H4": -0.06}, "work_function_eV": {"clean": 4.58, "with_it": 4.96}, "d_band_centre_of_the_bonded_atoms_when_clean_eV": -0.28, "largest_move_of_a_slab_atom_Å": 0.31, "wavenumbers_cm-1": "14 17 18 23 33 107 174 190 261 313 399 1399", "structure_Å": "Mo1 0.00 0.00 0.78; I2 -0.10 -0.22 3.39; I3 2.75 -3.39 2.90; H4 3.64 -4.40 1.85; Si(s) 0.02 0.02 -1.78; Mo(s) -0.76 2.45 -1.15; Mo(s) 2.45 -0.76 -1.16; Si(s) 1.58 1.60 -0.29; Si(s) -1.58 -1.59 -0.48; Si(s) -2.26 0.81 0.06; Si(s) 0.83 -2.26 0.08"}}, "notes": ["In rev-vdW-DF2, optB88-vdW the top lies below the reactants or the products, so the barrier is only the rise to the higher of those."], "doubts": ["Some of these results are doubtful; see the notes after them."], "notes_on_the_results": {"doubts": ["On a rigid slab the saddle has no imaginary mode, so its lowest one is left out of the rates."]}, "run_times": ["a search for a fragment's poses with the learned potential PET-MAD (87 atoms): 490 s on 16 vCPUs (AMD EPYC).", "a search for a step's saddles with the learned potential PET-MAD (88 atoms): 2,085 s on 16 vCPUs (AMD EPYC).", "rev-vdW-DF2 search for a saddle and its ends in our DFT code, with the learned potential PET-MAD choosing the steps, 2 runs (88 atoms): 555 to 3,354 s each on 16 vCPUs (AMD EPYC).", "rev-vdW-DF2 relaxation of a slab in our DFT code (84 atoms): 23 s on 16 vCPUs (AMD EPYC).", "rev-vdW-DF2 single point on a slab in our DFT code, with a search for lower electronic states, 3 runs (84 to 88 atoms): 16 to 403 s each on 16 vCPUs (AMD EPYC).", "r²SCAN+rVV10 single point on a slab in our DFT code, with a search for lower electronic states, 2 runs (84 to 88 atoms): 92 to 135 s each on 16 vCPUs (AMD EPYC).", "optB88-vdW single point on a slab in our DFT code, with a search for lower electronic states, 2 runs (84 to 88 atoms): 29 to 60 s each on 16 vCPUs (AMD EPYC).", "RPBE single point on a slab in our DFT code, with a search for lower electronic states, 2 runs (84 to 88 atoms): 41 to 44 s each on 16 vCPUs (AMD EPYC).", "searches for saddles and their ends with a learned potential, and not DFT (88 atoms): 33 s on one shared H100.", "rev-vdW-DF2 force constants of an adsorbate by finite differences in our DFT code (88 atoms): 367 s on 16 vCPUs (AMD EPYC)."]}